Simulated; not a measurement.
{"formula": "C22H13F", "space_group": "P2_1", "property": "relaxed structure and formation energy", "method": {"name": "r²SCAN+rVV10", "program": "dft", "known_error": "On molecular and organic crystals with hydrogen in our tests, none with a Hubbard U, it put 14 formation energies 0.1 eV per atom below their measured enthalpies, and made volumes 5% too small, on average. Its competing phases and elements may have used any of our builds. Put on one zero, their energies agreed within 0.13 meV per atom in nine of ten, but about one magnetic run in fifty ended in another state."}, "notes": ["The hull is built from a list of measured and predicted phases of these elements, in the same method. Most of those were relaxed by a learned potential and then loosely by DFT, which in a few left the potential's cell as it was.", "The formation energy leaves out zero-point energy, which matters with so much hydrogen.", "The cohesive energy is relative to free atoms, and not to free molecules.", "An organic compound can lie far above the hull and still keep, since its bonds change only over high barriers.", "The groups are judged by their atoms' distances, and leave out bonds to metals.", "A label such as C1 counts that element's sites, in the structure's order.", "The formation energy is relative to graphite, H₂ molecules and F₂ molecules.", "Our list of phases has no other structure of this formula, so none was compared.", "In a crystal of molecules, the gap in r²SCAN+rVV10 was typically 35 to 45% narrower than by G₀W₀ in our tests."], "values": {"formation_energy_eV_per_atom": -0.031, "energy_above_hull_meV_per_atom": 170, "cohesive_energy_eV_per_atom": 5.61, "band_gap_eV": 2.52, "gap_is_direct": false, "least_direct_gap_eV": 2.75, "density_g_per_cm3": 1.48, "volume_Å3_per_atom": 9.25, "magnetic_order": "none", "covalent_groups_of_non_metals_per_formula_unit": {"C22H13F": 1}, "dimensions_of_bonding": 0, "is_polar": true, "nearest_neighbours_Å": {"C–H": 1.08, "C–F": 1.35, "C–C": 1.36}, "neighbours": {"C1, C2, C4, C5, C7, C8, C11 and C12": "3 C at 1.41 to 1.46 Å", "C3, C6, C10, C13, C14, C15, C16, C17, C18, C19, C20, C21 and C22": "1 H at 1.08 to 1.09 Å and 2 C at 1.36 to 1.41 Å (C–C–C 119 to 122°)", "C9": "1 F at 1.35 Å and 2 C at 1.36 and 1.43 Å", "H1, H2, H3, H4, H5, H6, H7, H8, H9, H10, H11, H12 and H13": "1 C at 1.08 to 1.09 Å", "F": "1 C at 1.35 Å"}, "lowest_mixture_of_other_formulas": [{"formula": "C", "share_of_atoms": 0.528}, {"formula": "CH4", "space_group": "I-43m", "share_of_atoms": 0.417, "formation_energy_eV_per_atom": -0.258, "structure_is_from": "the Materials Project"}, {"formula": "HF", "space_group": "Cmc2_1", "share_of_atoms": 0.056, "formation_energy_eV_per_atom": -1.678, "structure_is_from": "our own calculations"}], "energy_above_that_mixture_meV_per_atom": 170}, "structure": {"cell": {"a": 9.095, "b": 5.188, "c": 14.577, "beta": 104.55}, "sites": [["C", "2a", 0.0379, 0, 0.368], ["C", "2a", 0.0543, 0.6277, 0.2636], ["C", "2a", 0.065, 0.2617, 0.1575], ["C", "2a", 0.0831, 0.8145, 0.8975], ["C", "2a", 0.1006, 0.1594, 0.7836], ["C", "2a", 0.1091, 0.1779, 0.4379], ["C", "2a", 0.1261, 0.8009, 0.3407], ["C", "2a", 0.1248, 0.5101, 0.6726], ["C", "2a", 0.1307, 0.4226, 0.2296], ["C", "2a", 0.1463, 0.6738, 0.9809], ["C", "2a", 0.1636, 0.0263, 0.8716], ["C", "2a", 0.1939, 0.3275, 0.7423], ["C", "2a", 0.2179, 0.6887, 0.6413], ["C", "2a", 0.2621, 0.1647, 0.4812], ["C", "2a", 0.2799, 0.7509, 0.0422], ["C", "2a", 0.2824, 0.7917, 0.387], ["C", "2a", 0.2957, 0.1085, 0.9392], ["C", "2a", 0.349, 0.9699, 0.455], ["C", "2a", 0.3518, 0.9766, 0.0225], ["C", "2a", 0.3536, 0.305, 0.7653], ["C", "2a", 0.374, 0.6779, 0.672], ["C", "2a", 0.4426, 0.4774, 0.7315], ["H", "2a", 0.0434, 0.3304, 0.459], ["H", "2a", 0.0847, 0.5079, 0.9969], ["H", "2a", 0.1304, 0.104, 0.139], ["H", "2a", 0.1681, 0.8361, 0.5906], ["H", "2a", 0.3124, 0.3038, 0.5355], ["H", "2a", 0.3263, 0.642, 0.1065], ["H", "2a", 0.3534, 0.6448, 0.3687], ["H", "2a", 0.3501, 0.2864, 0.9279], ["H", "2a", 0.4068, 0.1446, 0.8083], ["H", "2a", 0.4505, 0.0516, 0.0736], ["H", "2a", 0.4428, 0.8183, 0.6469], ["H", "2a", 0.4698, 0.9575, 0.4878], ["H", "2a", 0.4349, 0.9564, 0.25], ["F", "2a", 0.2783, 0.3729, 0.2718]], "relaxed_in": "r²SCAN+rVV10", "before_relaxation": {"source": "a measured one from the Crystallography Open Database", "space_group": "P2_1", "cell": {"a": 9.23, "b": 5.314, "c": 14.995, "beta": 104.81}, "sites": [["C", "2a", 0.0358, 0, 0.3659], ["C", "2a", 0.0537, 0.6393, 0.2634], ["C", "2a", 0.0681, 0.2873, 0.16], ["C", "2a", 0.0783, 0.8362, 0.8942], ["C", "2a", 0.0985, 0.1688, 0.7833], ["C", "2a", 0.1047, 0.1722, 0.4351], ["C", "2a", 0.1232, 0.8094, 0.3401], ["C", "2a", 0.126, 0.5091, 0.6751], ["C", "2a", 0.13, 0.4421, 0.2301], ["C", "2a", 0.1399, 0.699, 0.9758], ["C", "2a", 0.1586, 0.0379, 0.87], ["C", "2a", 0.1919, 0.3332, 0.7433], ["C", "2a", 0.2183, 0.6797, 0.6449], ["C", "2a", 0.2545, 0.1575, 0.4786], ["C", "2a", 0.2703, 0.771, 0.0353], ["C", "2a", 0.2762, 0.7984, 0.3867], ["C", "2a", 0.2897, 0.1162, 0.9365], ["C", "2a", 0.3397, 0.9699, 0.4539], ["C", "2a", 0.3432, 0.9846, 0.0168], ["C", "2a", 0.3502, 0.3083, 0.7659], ["C", "2a", 0.3712, 0.6672, 0.6746], ["C", "2a", 0.4374, 0.474, 0.7329], ["H", "2a", 0.0473, 0.2991, 0.4517], ["H", "2a", 0.0903, 0.5569, 0.9889], ["H", "2a", 0.1212, 0.1489, 0.1473], ["H", "2a", 0.1748, 0.8052, 0.6034], ["H", "2a", 0.298, 0.2728, 0.5243], ["H", "2a", 0.3103, 0.6773, 0.0883], ["H", "2a", 0.3356, 0.6721, 0.3716], ["H", "2a", 0.3403, 0.2596, 0.9255], ["H", "2a", 0.3956, 0.177, 0.8039], ["H", "2a", 0.4294, 0.0394, 0.0593], ["H", "2a", 0.4302, 0.7876, 0.6559], ["H", "2a", 0.4414, 0.9592, 0.483], ["H", "2a", 0.4589, 0.957, 0.2504], ["F", "2a", 0.2769, 0.3972, 0.2725]]}}, "measured": ["Measured at an unlisted temperature: a = 9.230 Å, b = 5.314 Å, c = 14.995 Å and β = 104.81° (Banerjee et al., The Journal of organic chemistry, 2016; COD 4036535). The relaxed volume is 6.4% smaller. In the measured cell, the relaxed fractional coordinates put every atom but H within 0.14 Å of its measured place, and every H within 0.32 Å. A measured place of H is often rough, above all where it was found with X-rays, which hardly see H and put it too near the atom that it is bonded to."], "notes_on_the_results": {"notes": ["DFT reaches this structure both by itself and after a learned potential has taken the relaxation's first steps. No distortion of lower symmetry was looked for, except any that an order of spins or orbitals brings, so the crystal may be unstable against one.", "Its volume ends 6% smaller than in the measured structure from which it began. The calculation leaves out thermal and zero-point expansion.", "The strongest bonds, judged by their lengths, form separate C₂₂H₁₃F groups, and the shortest contact between those is H–H at 2.24 Å. Between atoms other than H it is C–F at 3.22 Å.", "No moments survive from a start with parallel spins.", "The band gap is indirect, from a point near k = (0.5, 0.44, −0.17) to the zone-boundary point k = (0, 0, 0.5). The least direct gap lies at the zone-boundary point k = (0.5, 0, −0.5). Here k is in the reciprocal axes of the conventional cell."]}, "run_times": {"relaxation_and_ground_state": ["The learned potential PET-MAD, first guess at the structure, which DFT may not use (72 atoms): 60 s on 4 vCPUs (AMD EPYC).", "r²SCAN+rVV10 single point, 2 runs (72 atoms, 18 k-points, spin-polarised): 15 to 27 s each on 16 vCPUs.", "r²SCAN+rVV10 relaxation, 5 runs (72 atoms): from 25 s (60 k-points, 2 steps) to 2.3 min (18 k-points, 13 steps) on 16 vCPUs, summing to 4.4 min.", "r²SCAN+rVV10 single point with band energies, 3 runs (72 atoms, 18 k-points): from 14 s (bands at 23 k-points) to 61 s (bands at 41 k-points) on 16 vCPUs, summing to 2.1 min.", "Together these used 2.0 vCPU-hours."]}}